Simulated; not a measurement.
{"formula": "Ru2GaSn", "space_group": "P4/mmm", "property": "relaxed structure and formation energy", "method": {"name": "r²SCAN", "program": "dft", "known_error": "On alloys and other crystals with few anions or none in our tests, it missed measured formation enthalpies by 0.05 eV per atom and volumes by 1.5% on average. Its competing phases and elements may have used any of our builds. Put on one zero, their energies agreed within 0.13 meV per atom in nine of ten, but about one magnetic run in fifty ended in another state."}, "notes": ["A learned potential took the relaxation's first steps, and DFT finished it. No distortion of lower symmetry was looked for, except any that an order of spins or orbitals brings, so the crystal may be unstable against one.", "The values with spin–orbit coupling rest on a further run, with no atom moved. All the others leave it out.", "The hull is built from a list of measured and predicted phases of these elements, in the same method. Most of those were relaxed by a learned potential and then loosely by DFT, which in a few left the potential's cell as it was.", "In our tests the cohesive energies of 22 transition metals missed by 0.4 eV per atom on average, and a compound carries its elements' errors in proportion.", "The states at the Fermi level are averaged over about 0.1 eV.", "The formation energy is relative to hcp Ru, α-Ga and grey Sn.", "r²SCAN puts grey tin, the reference for Sn, about 0.1 eV per atom too far below white tin, the metal (against the real difference in Mehl et al., arXiv:2010.07168). So a metal's formation energy can be about 0.1 eV too high for each Sn atom, as our fit to measured intermetallics also finds, with a wide scatter. That changes its energy above the hull only where elemental Sn is a competing phase."], "structure": {"cell": {"a": 4.384, "c": 3.119}, "sites": [["Ru", "2e", 0, 0.5, 0.5], ["Ga", "1a", 0, 0, 0], ["Sn", "1c", 0.5, 0.5, 0]], "relaxed_in": "r²SCAN", "before_relaxation": {"source": "a calculated one from the Alexandria database", "space_group": "P4/mmm", "cell": {"a": 4.423, "c": 3.16}, "sites": [["Ru", "2e", 0, 0.5, 0.5], ["Ga", "1a", 0, 0, 0], ["Sn", "1c", 0.5, 0.5, 0]]}}, "values": {"formation_energy_eV_per_atom": -0.189, "energy_above_hull_meV_per_atom": 39, "cohesive_energy_eV_per_atom": 4.86, "band_gap_eV": 0.0, "states_at_fermi_level_per_eV_per_atom": 0.35, "unenhanced_sommerfeld_coefficient_mJ_per_K2_per_mol_of_atoms": 0.82, "density_g_per_cm3": 10.82, "volume_Å3_per_atom": 14.98, "magnetic_order": "none", "formation_energy_with_spin_orbit_eV_per_atom": -0.185, "band_gap_with_spin_orbit_eV": 0.0, "states_at_fermi_level_with_spin_orbit_per_eV_per_atom": 0.36, "dimensions_of_bonding": 3, "is_polar": false, "nearest_neighbours_Å": {"Ru–Ga": 2.69, "Ru–Sn": 2.69}, "neighbours": {"Ru": "4 Ga at 2.69 Å, 4 Sn at 2.69 Å and 6 Ru (4 at 3.10 and 2 at 3.12 Å)", "Ga": "8 Ru at 2.69 Å, 4 Sn at 3.10 Å and 2 Ga at 3.12 Å", "Sn": "8 Ru at 2.69 Å, 4 Ga at 3.10 Å and 2 Sn at 3.12 Å"}, "lowest_mixture_of_other_formulas": [{"formula": "Ru2Sn3", "space_group": "P-4c2", "share_of_atoms": 0.417, "formation_energy_eV_per_atom": -0.151, "structure_is_from": "the Materials Project"}, {"formula": "RuGa2", "space_group": "Fddd", "share_of_atoms": 0.375, "formation_energy_eV_per_atom": -0.439, "structure_is_from": "the Materials Project"}, {"formula": "Ru", "share_of_atoms": 0.208}], "energy_above_that_mixture_meV_per_atom": 39}, "notes_on_the_results": {"notes": ["Another structure of this formula, one built by analogy with a form of Ru₂GaGe, in space group Fm-3m, lies 18 meV per atom below the crystal. That structure has a formation energy of −0.207 eV per atom and 15.0 Å³ per atom, and is listed with 4 atoms in its primitive cell. On its own mesh of k-points, that structure's gap is zero in r²SCAN.", "No lower state came from starting with parallel spins."]}, "run_times": {"relaxation_and_ground_state": ["The learned potential PET-MAD, first guess at the structure, which DFT may not use (4 atoms): 7 s on 4 vCPUs (AMD EPYC).", "r²SCAN single point, 4 runs (4 atoms): from 4 s (504 k-points, light settings) to 7 s (144 k-points, spin-polarised) on 4 vCPUs (Intel Xeon), summing to 22 s.", "r²SCAN relaxation (4 atoms, 576 k-points, 5 steps): 8 s on 4 vCPUs (Intel Xeon).", "r²SCAN relaxation (4 atoms, 3,388 k-points, 5 steps): 8 s on 16 vCPUs (Intel Xeon).", "r²SCAN single point with band energies (4 atoms, 784 k-points, bands at 328 k-points): 12 s on 4 vCPUs (Intel Xeon).", "r²SCAN single point with density of states (4 atoms, 2,662 k-points): 21 s on 4 vCPUs (Intel Xeon).", "r²SCAN+SOC single point with density of states (4 atoms, 2,662 k-points): 12 s on 16 vCPUs (Intel Xeon).", "Together these used 10 vCPU-minutes."]}}